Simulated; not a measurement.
{"formula": "Cu3SbSe3", "space_group": "Pnma", "property": "point defect", "of": {"defect": "Cu on Sb's site"}, "method": {"name": "r²SCAN supercell at one k-point, searched from several starting structures in PBEsol, corrected for its size, and set against HSE06's band edges", "program": "VASP 6.6.1, with our DFT code for the band edges and the permittivity, and pydefect 0.10.1 for the correction"}, "notes": ["Charges from +2 to −4 were calculated, in a supercell of 56 atoms whose images lie 10.5 Å apart. There, at one mean-value k-point, away from Γ, VASP relaxed 21 defect structures with PBEsol, and then, with r²SCAN, the best at each charge that the defect held. A relaxation stops, often at its first step in the second functional, once it is predicted to gain under 4 meV more in the first or 8 meV in the second, and that gain is counted. One that runs out of steps may have up to 50 meV left. The size correction (after Kumagai and Oba) uses a static permittivity of 12.2 to 18.9 by axis.", "The band edges are HSE06's, by our DFT code, 1.3 eV apart. Aligned by the mean electrostatic potential, HSE06's valence-band top lies 0.57 eV below r²SCAN's, and its conduction-band bottom 0.02 eV above r²SCAN's, whose gap is 0.73 eV with the supercell's settings. These values leave out spin–orbit coupling, which narrows the ground state's gap by 0.03 eV. Unless it is said below, a deep level stays put while those edges move, so its depth changes by that edge's shift.", "Each charge's spin was chosen at a k-point that splits degenerate levels, and in PBEsol unless another came close there, so a higher one may be the true one. Only the nearest neighbours are listed, so longer bonds may be left out.", "The remaining notes are on the crystal's structure and ground state.", "r²SCAN puts Cu's and Ag's filled d levels too high, so such a compound's gap is typically 0.6 to 1.1 eV too narrow, and can close."], "caution": "Some of these results are doubtful; see the notes after them.", "values": {"stable_charges": null, "transition_levels": null, "formation_energy_with_fermi_level_at_valence_band_top_eV": null, "formation_energy_with_fermi_level_in_mid_gap_eV": null}, "structure": {"cell": {"a": 8.017, "b": 10.604, "c": 6.829}, "sites": [["Cu", "4c", 0.209, 0.25, 0.0532], ["Cu", "8d", 0.1034, 0.0508, 0.2269], ["Sb", "4c", 0.2472, 0.25, 0.6165], ["Se", "4c", 0.0089, 0.25, 0.3555], ["Se", "8d", 0.1576, 0.0598, 0.8449]], "relaxed_in": "r²SCAN", "starting_structure": "a measured one from the Crystallography Open Database"}, "ground_state": {"method": "r²SCAN", "program": "our DFT code", "energy_above_hull_meV_per_atom": 31, "magnetic_order": "none"}, "notes_on_the_results": {"notes": ["The defect's levels aren't settled, since at a charge of −4 the whole cell rearranged. Started from the same rearrangement, the perfect supercell gains nothing that matters in PBEsol, so the rearrangement is the defect's own, and reaches too far for this cell.", "The study goes on without counting those runs of the defect, so none of the numbers below is settled. That leaves no calculated state at a charge of −4, though one there may be stable. It may lie far lower, so any formation energy below may be far too high, and any charge beyond those that were calculated is a guess. As the Fermi level rises through the gap, the defect's charge goes from 0 to −1, then −2. (0/−1) isn't settled: at a charge of 0, a further hole may well be held like the one before it, but this method can't show by how much. (−1/−2) lies 0.89 eV above the valence-band top and 0.43 eV below the conduction-band bottom. It isn't known whether the defect can turn positive.", "At a charge of −2, it has 3 Se at 2.36 to 2.41 Å and 1 Cu at 2.50 Å, where Sb had 3 Se at 2.61 to 2.65 Å and 1 Cu at 3.00 Å, and lies 1.2 Å off the site. At a charge of −1, with one unpaired electron and 44% of the atoms' spin on three Cu and two Se, it has 3 Se at 2.34 to 2.41 Å and 1 Cu at 2.55 Å, where Sb had 3 Se at 2.61 to 2.65 Å and 1 Cu at 3.00 Å, and lies 1.2 Å off the site.", "Formation energy, not settled: 0.20 eV with the Fermi level in mid-gap (0.83 eV or less at the valence-band top and −0.88 eV at the conduction-band bottom), under the conditions of growth that favour the defect most, with chemical potentials, counted from the elements at 0 K, of 0.00 eV for Cu and −0.05 eV for Sb, in equilibrium with elemental Cu, solid Cu₃Se₂ from the Materials Project and solid CuSbSe₂ from the Materials Project. Where the energy is below zero, the defect would form until it had moved the Fermi level. These energies put the crystal 31 meV per atom above its competing phases of other formulas, so it is taken as level with them, which narrows the chemical potentials' range or fixes them.", "At a charge of −2 the defect can capture a hole from the valence-band top, which frees 0.89 eV. Its luminescence isn't settled, since its levels aren't, so these numbers are only for information. The atoms then move, by 3.1 amu^½ Å in mass-weighted distance, and give 0.10 eV to phonons, so the emission peaks at 0.79 eV. Of that relaxation, 0.03 eV is the correction for the cell's size, mostly for the ions' polarisation beyond it. The motion and its forces are only those within the cell. They relax too little within the cell for the phonons' energy to be told from noise, but by a classical estimate the band is 0.17 eV wide at half its height at 300 K. As it came, that energy is 15 meV, for a Huang–Rhys factor of 7.0, which is only for information. The two states' parabolas cross 1.5 eV up, which is the classical barrier to capture without light. Any error in HSE06's gap passes into these energies.", "At a charge of −4 at least one starting structure didn't settle, or rearranged the whole cell, and is left out. Where Cu has a partly filled d or f shell, its levels are less sure, since r²SCAN misplaces such a shell.", "These further numbers aren't settled. A state at a charge of −4 isn't counted, since the whole cell rearranged. If it is counted, then by r²SCAN's own states, at +2, +1, 0, −1, −2 and −4, (0/−1) lies 0.05 eV inside the valence band, and the uncounted state at a charge of −4 misses being stable by 0.63 eV. A carrier in a wide orbital is counted from its band edge there, and moves with it from r²SCAN to HSE06. The energy of so spread an electron depends on the cell. At its one k-point, the perfect crystal's lowest empty level lies 0.04 eV above the conduction-band bottom. The energy of so spread a hole depends on the cell. At its one k-point, the perfect crystal's highest filled level lies 0.32 eV below the valence-band top."], "on_the_method": {"known_error": "This sort of defect wasn't checked systematically, but donors' levels deeper than 0.1 eV were 0.4 eV from measured ones on average, and anion vacancies' 0.6 eV; formation energies were 0.5 eV off for Schottky and Frenkel pairs, nearly all in halides, and a like calculation of neutral oxygen vacancies was 0.8 eV off."}}, "run_times": {"this_property": ["Our DFT code, HSE06 single point with band energies (28 atoms, 36 k-points, bands at 4 k-points): 9.9 min on 32 vCPUs (AMD EPYC).", "Our DFT code, r²SCAN single point with band energies (28 atoms, 54 k-points, bands at 4 k-points): 16 s on 16 vCPUs (AMD EPYC).", "Our DFT code, r²SCAN DFPT Γ-point phonons, permittivity and Born charges with their ground state (28 atoms, 54 k-points, further k-points of its own for the field's response): 7.7 min on 16 vCPUs (AMD EPYC).", "pydefect, finite-size charge corrections, 24 runs: 2 to 5 s each on 4 vCPUs (Intel Xeon), summing to 61 s.", "Its runs, timed or not, include those on the perfect crystal, and any on an element, but not those behind its hull of competing phases."]}}